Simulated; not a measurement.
{"formula": "CaCu3Ga2Ru2O12", "space_group": "Pn-3", "property": "Mössbauer parameters", "of": {"nucleus": "99Ru"}, "method": {"name": "r²SCAN", "program": "dft", "known_error": "In our tests its isomer shifts missed 11 measured ones by 0.06 mm/s on average, of a range of 1.9."}, "notes": ["The parameters are for atoms at rest. Velocities are for the γ ray of 89.4 keV. They are calculated without the U, on the structure and in the magnetic order that r²SCAN+U gave. The coupling is eQVzz, for the excited level's tabulated quadrupole moment Q of +231 mb (Stone, IAEA, INDC(NDS)-0833, 2021).", "The hyperfine field rests on the calculated magnetic order, leaves out its orbital and dipolar parts, which can be as large, and isn't given as a value. In our tests on two oxides, with parallel spins, it was 0.9 and 2.9 times the measured one.", "The isomer shift is against Ru metal, from the density at the nucleus by a straight line that is fitted to the measured shifts of 11 sites. Four of those are complex ions, which we calculated in salts of our own choice. We haven't compared this nucleus's calculated couplings with measured ones.", "The gradients are those of the magnetic state, whose order, uneven filling of the orbitals or slight distortion can give a site a gradient or an asymmetry that the structure's symmetry forbids.", "The gradient at Ru depends on how its open d shell is filled, which spin–orbit coupling, left out here, can change. In our tests on four salts of Fe with nearly degenerate d orbitals, the splittings were mostly 1.6 to 3 times too large.", "The remaining notes are on the crystal's structure and ground state.", "r²SCAN+U can choose the wrong magnetic order, or give one to a crystal that really has none.", "Where Cu is beyond divalent, the gap and the moments can be false: r²SCAN with a U gave both to LaCuO₃, whose films are paramagnetic metals (Wang et al., arXiv:2504.07369, 2025)."], "caution": "The crystal's structure or ground state is in some doubt; see the notes after the results.", "structure": {"origin_choice": 2, "cell": {"a": 7.373}, "sites": [["Ca", "2a", 0.25, 0.25, 0.25], ["Cu", "6d", 0.25, 0.75, 0.75], ["Ga", "4b", 0, 0, 0], ["Ru", "4c", 0.5, 0.5, 0.5], ["O", "24h", 0.0548, 0.5726, 0.7516]], "relaxed_in": "r²SCAN+U (U = 3 eV on Cu)", "starting_structure": "a calculated one from the Alexandria database"}, "values": {"sites": {"Ru": {"isomer_shift_mm_per_s": -0.01, "quadrupole_coupling_mm_per_s": -0.02, "Vzz_1e21_V_per_m2": -0.22, "asymmetry": 0, "Vzz_axis": "along ⟨111⟩", "contact_hyperfine_field_T": null}}}, "ground_state": {"method": "r²SCAN+U", "program": "dft", "energy_above_hull_meV_per_atom": 0, "magnetic_order": "ferrimagnetic"}, "notes_on_the_results": {"notes": ["At Ru the calculation gives a contact hyperfine field of −43.0 T, counted as positive along the crystal's net spin moment.", "By Löwdin's projections, Ru's d orbitals hold 6.01 electrons, and dxy + dx²−y² − (dxz + dyz)/2 − dz² is +0.01, with z along the axis of Vzz. These counts move charge from anions to cations, so they compare only between sites with like neighbours, and to about 0.03 electron. A positive imbalance makes Vzz more positive, but uneven p orbitals, which aren't counted, often outweigh it.", "The remaining notes are on the crystal's structure and ground state.", "The electrons with a U may settle in several states, and this is the lowest that a search found in this cell.", "The crystal has moments on Ru, which has no U, and in our tests on such compounds the gap in r²SCAN+U was typically a third of HSE06's.", "The ground state leaves out spin–orbit coupling, which is strong on Ru, and can change or remove the moments, and with them the order and any gap."]}, "run_times": {"this_property": ["r²SCAN single point (40 atoms, 3×3×3 k-mesh, spin-polarised): 69 s on 4 vCPUs (Intel Xeon).", "r²SCAN single point, 2 runs (40 atoms, 5×5×5 k-mesh, spin-polarised): 48 to 67 s each on 16 vCPUs (Intel Xeon).", "r²SCAN single point with electric field gradients (40 atoms, 5×5×5 k-mesh, spin-polarised): 43 s on 16 vCPUs (Intel Xeon).", "Together these used 47 vCPU-minutes."]}}